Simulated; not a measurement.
{"material": "amorphous Al₀.₅Si₀.₅N₁.₁₇ on Si", "family": "amorphous insulators on silicon, germanium and other cubic channels", "design": {"channel": "Si", "host": "Al", "guest": "Si", "share": 0.5, "nitrogen": 1}, "what": "one periodic stack of amorphous Al₀.₅Si₀.₅N₁.₁₇ and Si(001), with two interfaces", "formula": "Al37N97Si125", "method": "A stack is periodic, with two abrupt interfaces on Si(001), and has no native oxide, interlayer, hydrogen or fixed charge. The insulator has just enough extra anions to take the electrons of the faces' cut bonds. The insulator was melted and quenched between the faces by the learned potential PET-MAD, with every mass set to 25 u, under restraints that keep the channel whole, its back bonds free of anions, the anions apart and the film unpolarised. Then r²SCAN relaxed it for up to about eight steps at one k-point, with the channel's inner planes held, and lined up the two sides by the potentials at their atoms. The insulator's edges are medians over 5 cells of the glass alone, which PET-MAD quenched and r²SCAN relaxed. They are from PBE0 with 1/ε∞ of exact exchange, in one snapshot of PET-MAD's zero-point and 300 K vibrations. The channel's edges are HSE06's at r²SCAN's lattice, with the valence edge raised as spin–orbit coupling raises r²SCAN's. The code is our DFT code, but for the channel's lattice and spin–orbit shift and the glass's ε∞, which are VASP's.", "check_against_measurements": {"summary": "This method failed its check, against internal photoemission from one group on 12 channels and photoemission from seven groups on silicon. Between channels, a change in the insulator's conduction edge over the channel's valence edge was 0.68 eV off (root mean square), where 0.5 was allowed and predicting no change gives 0.70. A change of insulator was 0.69 eV off for electrons, against 0.64, and 0.87 for holes, against 0.92. Without silica, both were about twice as far off as predicting no change. Against internal photoemission, the conduction edges of insulators other than silica lay 0.5 eV too low on silicon, on average, and 0.5 eV too high on germanium. Barriers for holes were 0.7 eV too high on average, and Al₂O₃'s and HfO₂'s on silicon 0.9 to 2.3 eV too high. Nine of the alloy channels weren't compared, SiGe among them. The channel's gap, which the barrier for electrons subtracts, is unchecked, as are the density, the permittivity and the bonds.", "properties": {}}, "caveats": ["The potential feels no long-range field, and it sets where the ions near the interface end up, and so the interface's dipole. Melting eight pairs again in r²SCAN moved their mean barriers by up to 0.7 eV, and the standard errors leave that out.", "A stack has a gap if r²SCAN gives it over 0.3 eV at its one k-point. The others are averaged in, and the mean is unsound if they are the majority.", "By our own rule, a cell is partly crystallised if its cations' strongest Bragg peak is over half a perfect crystal's. Glassy ones have 0.15 to 0.4 of it, and some lie between.", "The hybrid's gaps of these glasses can miss those of real films by about 2 eV either way. Silica's is 9.9 eV against a measured 8.9 (Afanas'ev and Stesmans, 2000)."], "against_photoemission": "This very pair wasn't compared. In the check's AlN on Si, the insulator's conduction edge over the channel's valence edge is 1.70 eV below one group's measured value, and the barrier for holes is 0.53 eV below what follows from that group's gap of the insulator. This design may miss by another amount.", "this_stack": {"electron_barrier_ev": null, "hole_barrier_ev": null, "r2scan_gap_at_one_k_point_ev": 0.045}, "mean_of_all_stacks": {"electron_barrier_ev": null, "hole_barrier_ev": null, "percent_with_a_gap": 30.0}, "partly_crystallised": false, "strongest_bragg_peak_of_the_cations": 0.18, "mean_atom_of_the_channel_faces": {"bonds_to_insulator_anions": 1.938, "bonds_to_insulator_cations": 0.438, "bonds_along_the_face": 0.0, "share_with_under_four_bonds": 0.0}, "largest_force_left_ev_angstrom": 0.475, "quench_ps": 13.8, "structure_from_learned_potential": {"lattice_angstrom": [[10.88, 0.0, 0.0], [0.0, 10.88, 0.0], [0.0, 0.0, 32.15]], "sites_fractional": [["Si", 0.9837, 0.9806, 0.4151], ["Si", 0.2965, 0.2889, 0.4353], ["Si", 0.9853, 0.4992, 0.4269], ["Si", 0.2571, 0.7681, 0.4197], ["Si", 0.4823, 0.9623, 0.427], ["Si", 0.7838, 0.2748, 0.4173], ["Si", 0.487, 0.4971, 0.4307], ["Si", 0.7793, 0.7579, 0.4301], ["Si", 0.1403, 0.3843, 0.3874], ["Si", 0.3789, 0.126, 0.3873], ["Si", 0.1301, 0.8779, 0.3746], ["Si", 0.369, 0.6171, 0.3815], ["Si", 0.6255, 0.3868, 0.3828], ["Si", 0.88, 0.128, 0.3752], ["Si", 0.6276, 0.8606, 0.3844], ["Si", 0.8801, 0.6291, 0.3799], ["Si", 0.0131, 0.2582, 0.3398], ["Si", 0.2572, 0.0115, 0.3385], ["Si", 0.0017, 0.7501, 0.3366], ["Si", 0.248, 0.499, 0.3381], ["Si", 0.5015, 0.2518, 0.3418], ["Si", 0.7457, 0.9954, 0.3395], ["Si", 0.4996, 0.7438, 0.3402], ["Si", 0.7512, 0.5044, 0.3387], ["Si", 0.125, 0.125, 0.2961], ["Si", 0.375, 0.375, 0.2961], ["Si", 0.125, 0.625, 0.2961], ["Si", 0.375, 0.875, 0.2961], ["Si", 0.625, 0.125, 0.2961], ["Si", 0.875, 0.375, 0.2961], ["Si", 0.625, 0.625, 0.2961], ["Si", 0.875, 0.875, 0.2961], ["Si", 0.0, 0.0, 0.2538], ["Si", 0.25, 0.25, 0.2538], ["Si", 0.0, 0.5, 0.2538], ["Si", 0.25, 0.75, 0.2538], ["Si", 0.5, 0.0, 0.2538], ["Si", 0.75, 0.25, 0.2538], ["Si", 0.5, 0.5, 0.2538], ["Si", 0.75, 0.75, 0.2538], ["Si", 0.125, 0.375, 0.2115], ["Si", 0.375, 0.125, 0.2115], ["Si", 0.125, 0.875, 0.2115], ["Si", 0.375, 0.625, 0.2115], ["Si", 0.625, 0.375, 0.2115], ["Si", 0.875, 0.125, 0.2115], ["Si", 0.625, 0.875, 0.2115], ["Si", 0.875, 0.625, 0.2115], ["Si", 0.0, 0.25, 0.1692], ["Si", 0.25, 0.0, 0.1692], ["Si", 0.0, 0.75, 0.1692], ["Si", 0.25, 0.5, 0.1692], ["Si", 0.5, 0.25, 0.1692], ["Si", 0.75, 0.0, 0.1692], ["Si", 0.5, 0.75, 0.1692], ["Si", 0.75, 0.5, 0.1692], ["Si", 0.125, 0.125, 0.1269], ["Si", 0.375, 0.375, 0.1269], ["Si", 0.125, 0.625, 0.1269], ["Si", 0.375, 0.875, 0.1269], ["Si", 0.625, 0.125, 0.1269], ["Si", 0.875, 0.375, 0.1269], ["Si", 0.625, 0.625, 0.1269], ["Si", 0.875, 0.875, 0.1269], ["Si", 0.9975, 0.0036, 0.0873], ["Si", 0.243, 0.2541, 0.0836], ["Si", 0.9972, 0.5026, 0.0812], ["Si", 0.2464, 0.7519, 0.0853], ["Si", 0.4962, 0.0056, 0.084], ["Si", 0.7445, 0.2551, 0.0854], ["Si", 0.4974, 0.5053, 0.0827], ["Si", 0.7436, 0.7519, 0.081], ["Si", 0.1226, 0.3752, 0.0374], ["Si", 0.3638, 0.1261, 0.0419], ["Si", 0.1147, 0.8762, 0.0461], ["Si", 0.3701, 0.6353, 0.041], ["Si", 0.623, 0.3766, 0.041], ["Si", 0.8723, 0.1273, 0.0474], ["Si", 0.6179, 0.8877, 0.0392], ["Si", 0.8657, 0.6225, 0.0367], ["Si", 0.9809, 0.2459, 0.9983], ["Si", 0.2497, 0.981, 0.0001], ["Si", 0.9642, 0.788, 0.001], ["Si", 0.2628, 0.4974, 0.9963], ["Si", 0.4701, 0.2738, 0.0015], ["Si", 0.7625, 0.0095, 0.9986], ["Si", 0.4696, 0.7831, 0.9966], ["Si", 0.7696, 0.4619, 0.9937], ["Al", 0.9946, 0.6194, 0.6865], ["Si", 0.965, 0.7371, 0.8077], ["Al", 0.8409, 0.7665, 0.7489], ["N", 0.1708, 0.4438, 0.8536], ["N", 0.6115, 0.2896, 0.8087], ["N", 0.577, 0.0852, 0.6202], ["N", 0.2056, 0.2385, 0.4754], ["Al", 0.2847, 0.0792, 0.8499], ["Al", 0.1411, 0.7009, 0.4822], ["N", 0.0029, 0.2261, 0.6516], ["Si", 0.0395, 0.2693, 0.7029], ["N", 0.5852, 0.1628, 0.5351], ["N", 0.7043, 0.2738, 0.9002], ["Al", 0.5282, 0.2453, 0.7173], ["Si", 0.1728, 0.5362, 0.8095], ["N", 0.8267, 0.6449, 0.7083], ["Si", 0.4717, 0.8986, 0.7989], ["N", 0.4775, 0.8473, 0.5301], ["N", 0.879, 0.9122, 0.9842], ["N", 0.395, 0.9961, 0.8926], ["N", 0.9843, 0.1589, 0.9505], ["Si", 0.2604, 0.7492, 0.72], ["N", 0.0519, 0.4386, 0.6898], ["Si", 0.6052, 0.9288, 0.6257], ["N", 0.2417, 0.7901, 0.901], ["N", 0.6506, 0.8759, 0.6746], ["Al", 0.1724, 0.9684, 0.7808], ["N", 0.2249, 0.8927, 0.5993], ["N", 0.1998, 0.5605, 0.9507], ["Al", 0.1736, 0.0781, 0.4911], ["N", 0.3693, 0.2224, 0.8345], ["N", 0.3147, 0.4697, 0.6943], ["Si", 0.6103, 0.1591, 0.924], ["N", 0.9594, 0.9733, 0.6098], ["N", 0.3369, 0.7621, 0.671], ["Si", 0.0617, 0.3717, 0.6375], ["N", 0.3767, 0.0109, 0.6672], ["N", 0.2644, 0.663, 0.8147], ["Si", 0.1186, 0.2926, 0.516], ["N", 0.3792, 0.8479, 0.4415], ["N", 0.8455, 0.0131, 0.5178], ["Al", 0.3612, 0.391, 0.8488], ["N", 0.7922, 0.7118, 0.915], ["Al", 0.3059, 0.8399, 0.5453], ["N", 0.603, 0.6333, 0.5498], ["N", 0.772, 0.6808, 0.4796], ["Si", 0.7989, 0.2185, 0.7081], ["Al", 0.8111, 0.3573, 0.4879], ["Si", 0.9179, 0.6646, 0.5034], ["N", 0.9317, 0.2304, 0.7382], ["Si", 0.166, 0.705, 0.9366], ["N", 0.7712, 0.3623, 0.6878], ["Si", 0.5747, 0.7801, 0.5646], ["Si", 0.4124, 0.6458, 0.7975], ["Si", 0.4306, 0.1345, 0.6359], ["N", 0.0997, 0.1485, 0.5432], ["Al", 0.1328, 0.1555, 0.9208], ["Al", 0.8263, 0.2301, 0.9405], ["N", 0.6476, 0.3489, 0.5989], ["Si", 0.1809, 0.4949, 0.72], ["N", 0.4242, 0.4001, 0.5474], ["N", 0.8167, 0.0874, 0.6757], ["Si", 0.6495, 0.7643, 0.9265], ["N", 0.1972, 0.2478, 0.7087], ["N", 0.9623, 0.4964, 0.8986], ["N", 0.144, 0.1423, 0.785], ["Si", 0.9078, 0.1084, 0.6332], ["Al", 0.2264, 0.8052, 0.8427], ["N", 0.122, 0.0744, 0.8696], ["Si", 0.6521, 0.1963, 0.5852], ["N", 0.1866, 0.0115, 0.9505], ["N", 0.0076, 0.7965, 0.5083], ["Si", 0.5755, 0.4317, 0.7853], ["N", 0.712, 0.5121, 0.8653], ["N", 0.5459, 0.7197, 0.9578], ["Al", 0.5481, 0.4831, 0.5787], ["N", 0.3989, 0.1628, 0.753], ["Si", 0.9958, 0.9972, 0.8488], ["N", 0.9164, 0.5969, 0.5505], ["N", 0.5551, 0.4073, 0.7328], ["N", 0.4841, 0.2195, 0.9507], ["Al", 0.9757, 0.2039, 0.7945], ["Al", 0.0006, 0.4519, 0.553], ["N", 0.8123, 0.1457, 0.588], ["N", 0.7154, 0.5011, 0.9465], ["Al", 0.0598, 0.8433, 0.6152], ["N", 0.396, 0.6753, 0.743], ["N", 0.424, 0.3666, 0.4544], ["Si", 0.3714, 0.3289, 0.934], ["N", 0.5241, 0.7513, 0.8138], ["N", 0.552, 0.0198, 0.4689], ["N", 0.762, 0.588, 0.6251], ["N", 0.049, 0.0139, 0.4621], ["Al", 0.4298, 0.7414, 0.4846], ["N", 0.0687, 0.8658, 0.8195], ["N", 0.1372, 0.6501, 0.7197], ["N", 0.8732, 0.883, 0.439], ["N", 0.2914, 0.9974, 0.5215], ["Si", 0.9414, 0.9232, 0.4867], ["N", 0.9148, 0.3361, 0.8279], ["Al", 0.997, 0.955, 0.9423], ["Al", 0.3005, 0.3196, 0.5799], ["Al", 0.5263, 0.3305, 0.5072], ["Si", 0.9936, 0.4573, 0.847], ["Si", 0.2399, 0.2448, 0.761], ["Al", 0.3165, 0.5385, 0.5494], ["N", 0.9503, 0.4408, 0.6088], ["N", 0.4806, 0.8224, 0.6138], ["N", 0.2813, 0.6869, 0.5184], ["N", 0.6912, 0.8719, 0.585], ["N", 0.6714, 0.1369, 0.7323], ["N", 0.4031, 0.5753, 0.6016], ["Al", 0.6884, 0.0905, 0.4917], ["Si", 0.9034, 0.6021, 0.6037], ["N", 0.9536, 0.3202, 0.5192], ["N", 0.6679, 0.433, 0.5037], ["N", 0.021, 0.5887, 0.8152], ["N", 0.8673, 0.344, 0.9828], ["Al", 0.7457, 0.0345, 0.7873], ["N", 0.3548, 0.8781, 0.9772], ["Si", 0.7212, 0.9935, 0.7053], ["N", 0.2189, 0.2988, 0.9246], ["N", 0.0014, 0.695, 0.6327], ["Al", 0.749, 0.3365, 0.8451], ["N", 0.9212, 0.9331, 0.8906], ["N", 0.0211, 0.5789, 0.472], ["N", 0.6516, 0.8793, 0.8905], ["Si", 0.494, 0.1793, 0.8066], ["N", 0.8723, 0.3966, 0.435], ["N", 0.8187, 0.7578, 0.8316], ["Si", 0.2959, 0.3288, 0.6726], ["Al", 0.9265, 0.1607, 0.5413], ["N", 0.5628, 0.0275, 0.8212], ["Al", 0.4667, 0.0222, 0.5183], ["Al", 0.7138, 0.6909, 0.6659], ["Al", 0.824, 0.9667, 0.5733], ["N", 0.7159, 0.1077, 0.9604], ["N", 0.3744, 0.3922, 0.9847], ["Si", 0.549, 0.0022, 0.8796], ["N", 0.7526, 0.214, 0.4639], ["N", 0.4434, 0.4155, 0.898], ["Si", 0.8091, 0.8322, 0.879], ["N", 0.4842, 0.921, 0.7449], ["N", 0.3167, 0.9346, 0.8152], ["N", 0.89, 0.0687, 0.8159], ["Si", 0.3395, 0.8846, 0.6375], ["N", 0.5273, 0.6135, 0.4653], ["N", 0.2345, 0.9068, 0.7309], ["Al", 0.5059, 0.7854, 0.7108], ["N", 0.1722, 0.4162, 0.5452], ["N", 0.5499, 0.6416, 0.6777], ["N", 0.4355, 0.2568, 0.6682], ["Al", 0.683, 0.6425, 0.8239], ["N", 0.6936, 0.5382, 0.7791], ["Al", 0.6099, 0.4325, 0.9062], ["Al", 0.2227, 0.0614, 0.5717], ["Al", 0.4563, 0.5315, 0.7133], ["Si", 0.4384, 0.6717, 0.6391], ["Si", 0.3667, 0.0045, 0.7231], ["Al", 0.1361, 0.4462, 0.9112], ["Si", 0.813, 0.5533, 0.9072], ["Al", 0.7675, 0.4161, 0.6324], ["N", 0.0504, 0.7801, 0.9566], ["Si", 0.648, 0.588, 0.5002], ["N", 0.2138, 0.3557, 0.6277], ["N", 0.7685, 0.9141, 0.7476], ["N", 0.3393, 0.157, 0.5938], ["N", 0.1941, 0.4235, 0.7692], ["Al", 0.7352, 0.4896, 0.7258], ["N", 0.4494, 0.4952, 0.8097], ["Si", 0.3044, 0.9182, 0.9262]]}, "structure_after_r2scan": {"lattice_angstrom": [[10.88, 0.0, 0.0], [0.0, 10.88, 0.0], [0.0, 0.0, 32.15]], "sites_fractional": [["Si", 0.9883, 0.9786, 0.4158], ["Si", 0.3003, 0.287, 0.4365], ["Si", 0.9883, 0.4985, 0.4282], ["Si", 0.2597, 0.7656, 0.4207], ["Si", 0.4865, 0.9581, 0.4281], ["Si", 0.7885, 0.2727, 0.4174], ["Si", 0.4921, 0.4944, 0.431], ["Si", 0.7847, 0.7569, 0.4317], ["Si", 0.1432, 0.3832, 0.3872], ["Si", 0.3807, 0.1249, 0.3871], ["Si", 0.1336, 0.8749, 0.3752], ["Si", 0.3731, 0.6159, 0.3818], ["Si", 0.6278, 0.3857, 0.3827], ["Si", 0.8847, 0.1252, 0.3753], ["Si", 0.6323, 0.8589, 0.3836], ["Si", 0.8812, 0.629, 0.3798], ["Si", 0.0136, 0.2589, 0.3399], ["Si", 0.2571, 0.0107, 0.3388], ["Si", 0.0024, 0.751, 0.3369], ["Si", 0.2502, 0.5, 0.3383], ["Si", 0.5026, 0.2519, 0.3417], ["Si", 0.7478, 0.9962, 0.3394], ["Si", 0.5004, 0.7442, 0.3403], ["Si", 0.7517, 0.5039, 0.3389], ["Si", 0.125, 0.125, 0.2961], ["Si", 0.375, 0.375, 0.2961], ["Si", 0.125, 0.625, 0.2961], ["Si", 0.375, 0.875, 0.2961], ["Si", 0.625, 0.125, 0.2961], ["Si", 0.875, 0.375, 0.2961], ["Si", 0.625, 0.625, 0.2961], ["Si", 0.875, 0.875, 0.2961], ["Si", 0.0, 0.0, 0.2538], ["Si", 0.25, 0.25, 0.2538], ["Si", 0.0, 0.5, 0.2538], ["Si", 0.25, 0.75, 0.2538], ["Si", 0.5, 0.0, 0.2538], ["Si", 0.75, 0.25, 0.2538], ["Si", 0.5, 0.5, 0.2538], ["Si", 0.75, 0.75, 0.2538], ["Si", 0.125, 0.375, 0.2115], ["Si", 0.375, 0.125, 0.2115], ["Si", 0.125, 0.875, 0.2115], ["Si", 0.375, 0.625, 0.2115], ["Si", 0.625, 0.375, 0.2115], ["Si", 0.875, 0.125, 0.2115], ["Si", 0.625, 0.875, 0.2115], ["Si", 0.875, 0.625, 0.2115], ["Si", 0.0, 0.25, 0.1692], ["Si", 0.25, 0.0, 0.1692], ["Si", 0.0, 0.75, 0.1692], ["Si", 0.25, 0.5, 0.1692], ["Si", 0.5, 0.25, 0.1692], ["Si", 0.75, 0.0, 0.1692], ["Si", 0.5, 0.75, 0.1692], ["Si", 0.75, 0.5, 0.1692], ["Si", 0.125, 0.125, 0.1269], ["Si", 0.375, 0.375, 0.1269], ["Si", 0.125, 0.625, 0.1269], ["Si", 0.375, 0.875, 0.1269], ["Si", 0.625, 0.125, 0.1269], ["Si", 0.875, 0.375, 0.1269], ["Si", 0.625, 0.625, 0.1269], ["Si", 0.875, 0.875, 0.1269], ["Si", 0.0001, 0.0006, 0.0872], ["Si", 0.2451, 0.2517, 0.0837], ["Si", 0.9983, 0.5002, 0.0814], ["Si", 0.2493, 0.7489, 0.0849], ["Si", 0.498, 0.0035, 0.084], ["Si", 0.747, 0.2525, 0.0853], ["Si", 0.4995, 0.5032, 0.0827], ["Si", 0.7455, 0.7499, 0.0813], ["Si", 0.1238, 0.3726, 0.0379], ["Si", 0.3652, 0.1221, 0.0418], ["Si", 0.1171, 0.8725, 0.0458], ["Si", 0.374, 0.6324, 0.0402], ["Si", 0.6252, 0.374, 0.0409], ["Si", 0.8742, 0.1232, 0.0474], ["Si", 0.6205, 0.8845, 0.0396], ["Si", 0.8667, 0.6182, 0.0368], ["Si", 0.9836, 0.2407, 0.9983], ["Si", 0.2525, 0.9754, 0.0001], ["Si", 0.9674, 0.7825, 0.0014], ["Si", 0.2649, 0.4926, 0.9972], ["Si", 0.4723, 0.2696, 0.0024], ["Si", 0.7657, 0.0028, 0.9986], ["Si", 0.4755, 0.7795, 0.9964], ["Si", 0.7727, 0.4573, 0.9937], ["Al", 0.9966, 0.6173, 0.6887], ["Si", 0.9813, 0.7289, 0.8165], ["Al", 0.7896, 0.7331, 0.7591], ["N", 0.1704, 0.4388, 0.8534], ["N", 0.6169, 0.2895, 0.8079], ["N", 0.5822, 0.0803, 0.6207], ["N", 0.2104, 0.2358, 0.4764], ["Al", 0.2895, 0.0748, 0.8503], ["Al", 0.1461, 0.6976, 0.4832], ["N", 0.0075, 0.2213, 0.6522], ["Si", 0.0459, 0.2644, 0.7033], ["N", 0.5912, 0.1585, 0.5355], ["N", 0.7079, 0.2669, 0.9001], ["Al", 0.5357, 0.2405, 0.7174], ["Si", 0.1798, 0.5287, 0.8092], ["N", 0.8313, 0.6392, 0.7119], ["Si", 0.4754, 0.8962, 0.7987], ["N", 0.483, 0.8425, 0.5307], ["N", 0.8802, 0.9042, 0.9834], ["N", 0.3987, 0.9897, 0.8919], ["N", 0.9873, 0.1528, 0.9503], ["Si", 0.2646, 0.7445, 0.7201], ["N", 0.0568, 0.4339, 0.6905], ["Si", 0.611, 0.9242, 0.6264], ["N", 0.245, 0.7851, 0.9008], ["N", 0.6571, 0.8693, 0.6753], ["Al", 0.1797, 0.9646, 0.7803], ["N", 0.2308, 0.8882, 0.5993], ["N", 0.2031, 0.5542, 0.9506], ["Al", 0.1797, 0.0746, 0.4919], ["N", 0.3745, 0.2179, 0.8343], ["N", 0.3194, 0.4644, 0.6953], ["Si", 0.6136, 0.1538, 0.9247], ["N", 0.9651, 0.9666, 0.6105], ["N", 0.3404, 0.757, 0.6712], ["Si", 0.0671, 0.3669, 0.6379], ["N", 0.3822, 0.0063, 0.6674], ["N", 0.2687, 0.6563, 0.8153], ["Si", 0.1236, 0.2884, 0.5171], ["N", 0.3844, 0.8446, 0.4424], ["N", 0.8503, 0.0107, 0.5188], ["Al", 0.37, 0.3845, 0.8492], ["N", 0.7909, 0.7049, 0.9078], ["Al", 0.3113, 0.8362, 0.5456], ["N", 0.6096, 0.6277, 0.5507], ["N", 0.7772, 0.6786, 0.4806], ["Si", 0.8061, 0.2093, 0.7087], ["Al", 0.8172, 0.3523, 0.4881], ["Si", 0.923, 0.6625, 0.505], ["N", 0.9386, 0.224, 0.7382], ["Si", 0.1707, 0.6997, 0.9371], ["N", 0.7738, 0.3514, 0.688], ["Si", 0.5801, 0.7751, 0.565], ["Si", 0.4153, 0.642, 0.7972], ["Si", 0.4362, 0.1302, 0.6361], ["N", 0.1051, 0.1439, 0.5438], ["Al", 0.1367, 0.1489, 0.9215], ["Al", 0.8297, 0.2229, 0.9408], ["N", 0.6534, 0.345, 0.5988], ["Si", 0.1852, 0.4902, 0.7205], ["N", 0.4283, 0.3963, 0.5478], ["N", 0.8255, 0.0762, 0.6773], ["Si", 0.6532, 0.7629, 0.9238], ["N", 0.2035, 0.2419, 0.7092], ["N", 0.9658, 0.4911, 0.8974], ["N", 0.149, 0.1355, 0.785], ["Si", 0.9138, 0.1012, 0.6341], ["Al", 0.2376, 0.7999, 0.8432], ["N", 0.1257, 0.0679, 0.8693], ["Si", 0.6575, 0.1918, 0.5857], ["N", 0.19, 0.0052, 0.95], ["N", 0.013, 0.7944, 0.5095], ["Si", 0.5809, 0.4319, 0.7849], ["N", 0.715, 0.5006, 0.8641], ["N", 0.5525, 0.7215, 0.9561], ["Al", 0.5516, 0.4786, 0.5793], ["N", 0.4055, 0.1598, 0.7533], ["Si", 0.9989, 0.9955, 0.8486], ["N", 0.9219, 0.5947, 0.5521], ["N", 0.5638, 0.4054, 0.7326], ["N", 0.4901, 0.218, 0.9509], ["Al", 0.9805, 0.1971, 0.7938], ["Al", 0.0053, 0.4485, 0.5535], ["N", 0.8179, 0.1402, 0.5893], ["N", 0.7207, 0.4978, 0.9457], ["Al", 0.0658, 0.8368, 0.6156], ["N", 0.3993, 0.6708, 0.7432], ["N", 0.4285, 0.364, 0.4547], ["Si", 0.3756, 0.3251, 0.9345], ["N", 0.527, 0.7475, 0.8143], ["N", 0.5593, 0.015, 0.4693], ["N", 0.7708, 0.5821, 0.6282], ["N", 0.0544, 0.0119, 0.4629], ["Al", 0.4335, 0.7361, 0.4853], ["N", 0.0736, 0.8564, 0.8177], ["N", 0.141, 0.6457, 0.7212], ["N", 0.8779, 0.882, 0.4399], ["N", 0.2982, 0.9941, 0.5221], ["Si", 0.9472, 0.9213, 0.4877], ["N", 0.9184, 0.3283, 0.8274], ["Al", 0.0011, 0.9456, 0.9423], ["Al", 0.3054, 0.3158, 0.5806], ["Al", 0.5314, 0.3276, 0.5076], ["Si", 0.9994, 0.4458, 0.8471], ["Si", 0.2454, 0.2378, 0.7613], ["Al", 0.3207, 0.5351, 0.5502], ["N", 0.9554, 0.4353, 0.6093], ["N", 0.4861, 0.8177, 0.6148], ["N", 0.2861, 0.683, 0.5191], ["N", 0.6965, 0.8665, 0.5858], ["N", 0.6803, 0.1262, 0.7339], ["N", 0.4093, 0.5709, 0.6022], ["Al", 0.6953, 0.0869, 0.4923], ["Si", 0.9103, 0.5968, 0.6054], ["N", 0.9587, 0.3162, 0.5199], ["N", 0.6737, 0.4288, 0.5028], ["N", 0.0254, 0.5832, 0.8134], ["N", 0.8692, 0.3381, 0.9827], ["Al", 0.7452, 0.0296, 0.7873], ["N", 0.3574, 0.8722, 0.9771], ["Si", 0.7306, 0.9814, 0.7067], ["N", 0.224, 0.2924, 0.9236], ["N", 0.0082, 0.6895, 0.6346], ["Al", 0.7532, 0.3271, 0.8456], ["N", 0.9279, 0.9206, 0.8885], ["N", 0.0245, 0.5768, 0.4731], ["N", 0.6561, 0.8775, 0.8867], ["Si", 0.4983, 0.1771, 0.8055], ["N", 0.8774, 0.3937, 0.4349], ["N", 0.826, 0.749, 0.824], ["Si", 0.3013, 0.3237, 0.6731], ["Al", 0.9321, 0.1567, 0.5423], ["N", 0.567, 0.0259, 0.8204], ["Al", 0.4734, 0.0167, 0.5186], ["Al", 0.7208, 0.6887, 0.6675], ["Al", 0.8292, 0.9618, 0.5741], ["N", 0.7196, 0.0998, 0.9598], ["N", 0.3757, 0.3867, 0.985], ["Si", 0.5522, 0.0018, 0.879], ["N", 0.7593, 0.2093, 0.4637], ["N", 0.4478, 0.4125, 0.8984], ["Si", 0.8098, 0.8305, 0.8751], ["N", 0.4872, 0.9159, 0.745], ["N", 0.3209, 0.9297, 0.8149], ["N", 0.8924, 0.0624, 0.8155], ["Si", 0.3441, 0.8799, 0.6377], ["N", 0.5321, 0.6098, 0.466], ["N", 0.2387, 0.9029, 0.7307], ["Al", 0.5101, 0.7816, 0.7106], ["N", 0.1769, 0.4125, 0.546], ["N", 0.5549, 0.6378, 0.6783], ["N", 0.4416, 0.2521, 0.6688], ["Al", 0.6728, 0.6314, 0.8272], ["N", 0.6938, 0.5537, 0.7765], ["Al", 0.6143, 0.4231, 0.9072], ["Al", 0.2291, 0.0568, 0.572], ["Al", 0.4606, 0.5282, 0.713], ["Si", 0.4442, 0.6675, 0.6395], ["Si", 0.3715, 0.9997, 0.7225], ["Al", 0.1401, 0.4398, 0.9119], ["Si", 0.8157, 0.5454, 0.9059], ["Al", 0.7743, 0.4089, 0.6327], ["N", 0.0543, 0.7738, 0.9568], ["Si", 0.6532, 0.5838, 0.5007], ["N", 0.219, 0.3515, 0.6284], ["N", 0.7674, 0.8971, 0.7506], ["N", 0.344, 0.1536, 0.5946], ["N", 0.199, 0.4178, 0.7695], ["Al", 0.7358, 0.4815, 0.7241], ["N", 0.4565, 0.493, 0.8101], ["Si", 0.3085, 0.9129, 0.9264]]}, "definitions": "The barrier for holes is the channel's valence edge less the insulator's, and that for electrons is the insulator's conduction edge less the channel's. By our own rule, the glass's valence edge passes over one filled level for every 20 anions, which in oxides usually puts it 0.2 to 0.7 eV under the highest, and with nitrogen can put it further. Its conduction edge passes over up to as many empty levels that are spread over fewer than ten atoms.", "notes_on_the_results": {"why_null": "Most of this design's stacks have no gap, so charge can cross their interfaces and pin the line-up. The mean barriers are left null, as are those of each stack with no gap."}, "run_times": ["r²SCAN and HSE06 on the channel's crystal in our DFT code (8 atoms): 26 s on 16 vCPUs (Intel Xeon).", "melt, quench and vibrations of the glass with PET-MAD, 6 runs (130 atoms): 1,259 to 3,785 s each on 4 vCPUs (AMD EPYC, Intel Xeon).", "r²SCAN relaxation of the glass in our DFT code, 5 runs (130 atoms): 117 to 394 s each on 16 vCPUs (AMD EPYC, Intel Xeon).", "levels of the glass in our DFT code, once with HSE06 and twice with dielectric-dependent PBE0, 5 runs (130 atoms): 137 to 277 s each on 16 vCPUs (AMD EPYC, Intel Xeon).", "r²SCAN relaxation of the glass in our DFT code, with no result: 255 s on 16 vCPUs (Intel Xeon).", "melt and quench of the insulator on the channel with PET-MAD, 10 runs (259 atoms): 1,031 to 1,644 s each on 16 vCPUs (AMD EPYC, Intel Xeon).", "r²SCAN relaxation of the stack in our DFT code, 10 runs (259 atoms): 80 to 393 s each on 16 vCPUs (AMD EPYC)."]}